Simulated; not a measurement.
{"formula": "Na2Li3CoO4", "space_group": "Pnnm", "property": "orbital make-up of the electronic states", "method": {"name": "r²SCAN+U (U = 2.3 eV on Co), with Löwdin's projections of the states", "program": "our DFT code", "known_error": "In our tests on eleven compounds of Cr to Ni, VASP's U, which acts on other orbitals than our DFT code's, gave the d states 1 to 9 points more of the valence edge, in one made the lowest empty state another band's, and moved the d states' centre up by up to 0.4 eV and the anion's p down by up to 0.6 in the five where those were compared, while another choice of orbitals often changes a share by 10 to 60% of itself."}, "notes": ["Our DFT code projects the states on free atoms' orbitals, made orthogonal by Löwdin's method, and our own script averages over energy, so counts and shares are approximate.", "A shell's centre is the mean energy of the middle 80% of its filled states, over all its element's atoms, and its marks are the means around their 10% and 90% points. Its count includes its share of the bonds, so a formally empty shell has one too.", "What a shell has below the lowest energy that is counted, as in the 2s bands of N, O and F, is left out, so its count can be short.", "Energies are from the valence-band top, and states are counted down to −12 eV. A shell may have gaps between its marks, so its centre is a mean and needn't be a level. Weight in a distant band can pull a mark far out, and the centre too.", "The U lowers the filled states of the shell that it acts on and raises the empty ones, so these figures depend on its size.", "The shares of the highest filled and the lowest empty state are means over any states that are degenerate with them. Those within 0.3 eV can differ, since a flatter band nearby can outweigh that state.", "The rest of the states lies in shells that aren't named, such as most elements' outer s, or in no orbital, as between the atoms. Most metals' empty p shells aren't projected on, so their neighbours' counts and shares take in part of that weight.", "The remaining notes are on the crystal's structure and ground state.", "In our tests on oxides, the gap in r²SCAN with a U missed measured ones by 0.5 eV on average, and was about as often too wide as too narrow.", "r²SCAN+U can choose the wrong magnetic order, or give one to a crystal that really has none."], "caution": "The crystal's structure or ground state is in some doubt; see the notes after the results.", "values": {"filled_shells": {"Co 3d": {"electrons_per_atom": 6.9, "centre_eV": -4.34, "lower_mark_eV": -6.2, "upper_mark_eV": -0.6}, "O 2p": {"electrons_per_atom": 5.3, "centre_eV": -2.11, "lower_mark_eV": -3.9, "upper_mark_eV": -0.7}}, "shares_within_0.3_eV_of_the_valence_band_top_percent": {"O 2p": 62, "Co 3d": 35, "the rest": 3}, "shares_within_0.3_eV_of_the_conduction_band_bottom_percent": {"Co 3d": 77, "O 2p": 21, "the rest": 2}, "shares_of_the_highest_filled_state_percent": {"O 2p": 58, "Co 3d": 39, "the rest": 3}, "shares_of_the_lowest_empty_state_percent": {"Co 3d": 78, "O 2p": 19, "the rest": 3}}, "structure": {"cell": {"a": 7.913, "b": 8.1, "c": 6.524}, "sites": [["Na", "4e", 0, 0, 0.2423], ["Na", "4g", 0.2589, 0.2451, 0], ["Li", "4g", 0.2639, 0.9055, 0], ["Li", "8h", 0.0147, 0.3496, 0.2567], ["Co", "4g", 0.2239, 0.6143, 0], ["O", "4g", 0.0444, 0.774, 0], ["O", "4g", 0.4395, 0.7192, 0], ["O", "8h", 0.1962, 0.5141, 0.2499]], "relaxed_in": "r²SCAN+U (U = 2.3 eV on Co)", "starting_structure": "a calculated one from the Materials Project"}, "ground_state": {"method": "r²SCAN+U", "program": "our DFT code", "energy_above_hull_meV_per_atom": 0, "magnetic_order": "antiferromagnetic"}, "notes_on_the_results": {"notes": ["The remaining notes are on the crystal's structure and ground state.", "The electrons with a U may settle in several states, and this is the lowest that a search found in this cell."]}, "run_times": {"this_property": ["Our DFT code, r²SCAN+U single point with density of states (40 atoms, 48 k-points, 441-point k-mesh for the density of states, spin-polarised): 4.4 min on 16 vCPUs (AMD EPYC)."]}}